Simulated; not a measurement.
{"formula": "PbCr4Se8", "space_group": "R-3m", "property": "relaxed structure and formation energy", "method": {"name": "r²SCAN+rVV10", "program": "our DFT code"}, "notes": ["A learned potential took the relaxation's first steps, and DFT finished it. No distortion of lower symmetry was looked for, except any that an order of spins or orbitals brings, so the crystal may be unstable against one.", "The values with spin–orbit coupling rest on a further run, with no atom moved and the spins started along c. All the others leave it out. In our tests on six compounds, our DFT code and VASP differed by 0.01 eV per atom on average in the coupling's effect on the formation energy.", "The hull is built from a list of measured and predicted phases of these elements, in the same method. Most of those were relaxed by a learned potential and then loosely by DFT, which in a few left the potential's cell as it was.", "In our tests the cohesive energies of 22 transition metals missed by 0.4 eV per atom on average, and a compound carries its elements' errors in proportion.", "Without spin–orbit coupling, which lowers free atoms of Tl, Pb, Bi and Po, the cohesive energy is too high.", "The states at the Fermi level are averaged over about 0.1 eV.", "A label such as Cr1 counts that element's sites, in the structure's order.", "The formation energy is relative to fcc Pb, antiferromagnetic bcc Cr and trigonal Se.", "Our list of phases has no other structure of this formula, so none was compared.", "Without a U, r²SCAN+rVV10 can turn an insulating sulfide or selenide with moments into a metal, as r²SCAN did GaV₄S₈ in our tests, though most such metals had no gap in HSE06 either.", "r²SCAN+rVV10 can give a metal moments that are too large, or that the real one lacks, and can choose the wrong order."], "structure": {"cell": {"a": 7.132, "c": 21.357}, "sites": [["Pb", "3a", 0, 0, 0], ["Cr", "3b", 0, 0, 0.5], ["Cr", "9d", 0.5, 0, 0.5], ["Se", "6c", 0, 0, 0.2353], ["Se", "18h", 0.1652, 0.8348, 0.5673]], "relaxed_in": "r²SCAN+rVV10", "before_relaxation": {"source": "a calculated one from the Alexandria database", "space_group": "R-3m", "cell": {"a": 7.183, "c": 21.933}, "sites": [["Pb", "3a", 0, 0, 0], ["Cr", "3b", 0, 0, 0.5], ["Cr", "9d", 0.5, 0, 0.5], ["Se", "6c", 0, 0, 0.2322], ["Se", "18h", 0.1665, 0.8335, 0.5654]]}}, "values": {"formation_energy_eV_per_atom": -0.691, "energy_above_hull_meV_per_atom": 54, "cohesive_energy_eV_per_atom": 3.75, "band_gap_eV": 0.0, "states_at_fermi_level_per_eV_per_atom": 0.35, "unenhanced_sommerfeld_coefficient_mJ_per_K2_per_mol_of_atoms": 0.82, "density_g_per_cm3": 5.54, "volume_Å3_per_atom": 24.13, "magnetic_order": "ferromagnetic", "kind_of_order_is_decided_in_this_method": true, "net_moment_μB_per_formula_unit": 10.5, "formation_energy_with_spin_orbit_eV_per_atom": -0.674, "band_gap_with_spin_orbit_eV": 0.0, "states_at_fermi_level_with_spin_orbit_per_eV_per_atom": 0.38, "dimensions_of_bonding": 3, "is_polar": false, "nearest_neighbours_Å": {"Cr–Se": 2.5, "Pb–Se": 2.97}, "neighbours": {"Pb": "6 Se at 2.97 Å", "Cr1": "6 Se at 2.50 Å [CrSe₆ octahedron]", "Cr2": "6 Se (4 at 2.52 and 2 at 2.53 Å) [CrSe₆ octahedron]", "Se1": "3 Cr at 2.53 Å", "Se2": "3 Cr (1 at 2.50 and 2 at 2.52 Å) and 1 Pb at 2.97 Å"}, "shortest_distances_of_other_pairs_Å": {"Cr–Cr": 3.57}, "lowest_mixture_of_other_formulas": [{"formula": "Cr2Se3", "space_group": "R-3", "share_of_atoms": 0.769, "formation_energy_eV_per_atom": -0.834, "structure_is_from": "the Materials Project"}, {"formula": "PbSe", "space_group": "Fm-3m", "share_of_atoms": 0.154, "formation_energy_eV_per_atom": -0.669, "structure_is_from": "the Materials Project"}, {"formula": "Se", "share_of_atoms": 0.077}], "energy_above_that_mixture_meV_per_atom": 54}, "notes_on_the_results": {"notes": ["Through its 6 Se, Pb shares edges with 6 Cr, and corners with 6 Cr. Through its 6 Se, Cr1 shares edges with 6 Cr, and corners with 6 Pb. Through its 6 Se, Cr2 shares edges with 2 Pb and 6 Cr."], "on_the_method": {"known_error": "On compounds with a large volume per atom in our tests, it missed measured formation enthalpies by 0.06 eV per atom and volumes by 1.7% on average. Its competing phases and elements may have used any of our builds. Put on one zero, their energies agreed within 0.13 meV per atom in nine of ten, but about one magnetic run in fifty ended in another state."}}, "run_times": {"relaxation_and_ground_state": ["The learned potential PET-OMat, first guess at the structure, which DFT may not use (13 atoms): 10 s on 4 vCPUs (Intel Xeon).", "Our DFT code, r²SCAN+rVV10 single point, 2 runs (13 atoms): 16 s (100 k-points, light settings) and 32 s (50 k-points, spin-polarised) on 4 vCPUs (Intel Xeon).", "Our DFT code, r²SCAN+rVV10 single point, 17 runs (spin-polarised): from 9 s (13 atoms, 128 k-points, light settings) to 1.7 min (26 atoms, 144 k-points) on 16 vCPUs, summing to 12 min.", "Our DFT code, r²SCAN+rVV10 relaxation, 5 runs (spin-polarised): from 29 s (13 atoms, 162 k-points, 5 steps) to 1.8 min (52 atoms, 100 k-points, 4 steps) on 16 vCPUs (Intel Xeon), summing to 5.6 min.", "Our DFT code, r²SCAN+rVV10 single point with band energies (13 atoms, 400 k-points, bands at 90 k-points, spin-polarised): 63 s on 16 vCPUs (Intel Xeon).", "Our DFT code, r²SCAN+rVV10 single point with density of states (13 atoms, 4×4×4 k-mesh, 8×8×8 k-mesh for the density of states, spin-polarised): 17 s on 16 vCPUs (AMD EPYC).", "Our DFT code, r²SCAN+rVV10+SOC single point with density of states (13 atoms, 4×4×4 k-mesh, 8×8×8 k-mesh for the density of states): 47 s on 16 vCPUs (Intel Xeon).", "Together these used 5.2 vCPU-hours."]}}